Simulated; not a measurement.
{"formula": "Nd3Ni13B2", "space_group": "P6/mmm", "property": "sound speeds, the Debye temperature, and rough estimates of the thermal conductivity", "method": {"name": "Christoffel's equation for sound, starting from the crystal as relaxed in optB88-vdW", "program": "VASP 6.6.1", "run_in": "optB88-vdW", "by_quantity": ["Debye temperature, longitudinal speed of sound, transverse speed of sound: optB88-vdW, from the elastic constants"], "in_general": "The elastic constants, from strained cells in the ground state's own method, give the speeds and the Debye temperature. Cahill's model gives the conductivity of a glass, and Slack's formula a rough one for the crystal, with no scattering calculated and the anharmonicity guessed from Poisson's ratio. In our test on 51 measured crystals, with r²SCAN's elastic constants, Slack's was typically off by a factor of 2.6, either way. The ground state's own program gives the stresses. Our own scripts fit the elastic constants to them, and apply the published formulas.", "caveats": ["Our PAW files hold the 4f electrons of Nd in the core, as those of a trivalent ion, so its 4f moments and levels are left out unless a method treats that shell by name."]}, "values": {"longitudinal_sound_speed_of_a_polycrystal_in_km/s": 5.32, "shear_sound_speed_of_a_polycrystal_in_km/s": 2.81, "Debye_mean_of_the_sound_speeds_in_km/s": 3.14, "highest_sound_speed_in_any_direction_in_km/s": 5.65, "lowest_sound_speed_in_any_direction_in_km/s": 2.73, "acoustic_impedance_of_a_polycrystal_in_MRayl": 44.9, "Debye_temperature_from_the_elastic_constants_in_K": 395, "least_lattice_thermal_conductivity_at_300_K_by_Cahill's_model_in_W/(m_K)": 0.96, "lattice_thermal_conductivity_at_300_K_by_Slack's_formula_in_W/(m_K)": null}, "structure": {"cell": {"a": 5.029, "c": 10.934}, "sites": [["Nd", "1a", 0, 0, 0], ["Nd", "2e", 0, 0, 0.3285], ["Ni", "3g", 0.5, 0, 0.5], ["Ni", "4h", "1/3", "2/3", 0.3191], ["Ni", "6i", 0.5, 0, 0.1331], ["B", "2c", "1/3", "2/3", 0]], "relaxed_in": "optB88-vdW", "starting_structure": "a measured one from the Crystallography Open Database"}, "notes_on_the_results": {"notes": ["Sound, from the elastic constants by VASP's optB88-vdW: in a polycrystal 5.32 km/s lengthwise and 2.81 in shear, from a bulk modulus of 150 GPa, a shear modulus of 66.8 GPa and a density of 8.44 g/cm³. Its acoustic impedance is 44.9 MRayl.", "The three waves' speeds in km/s are 5.28, 2.77 and 2.73 along a; 5.65, 2.73 and 2.73 along c. Over all directions they range from 2.73 to 5.65.", "Debye temperature: 395 K, from a mean speed of 3.14 km/s, which is over the single crystal's directions and weights the slowest waves most.", "Cahill's model gives 0.96 W/(m K) at 300 K for the conductivity that its lattice would have as a glass, which is roughly the least that it could have.", "In optB88-vdW it is a metal, whose electrons carry and scatter heat, so Slack's estimate is left out."]}, "run_times": {"this_calculation": ["The learned potential PET-OMat, finite-difference Hessian to precondition DFT's relaxation, 5 runs (18 atoms): 10 to 12 s each on 4 vCPUs (AMD EPYC), summing to 54 s.", "VASP, optB88-vdW relaxation in a fixed cell for the elastic constants, 5 runs (18 atoms, 864 k-points, spin-polarised): from 18 min (2 steps) to 4.7 h (3 steps) on 32 vCPUs (AMD EPYC), summing to 9.0 h.", "Together these used 288 vCPU-hours."]}}